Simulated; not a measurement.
{"formula": "Pt4Ge2Bi3", "space_group": "C2/m", "property": "relaxed structure and formation energy", "method": {"name": "r²SCAN", "program": "dft", "known_error": "On compounds other than oxides and halides in our tests, it missed measured formation enthalpies by 0.06 eV per atom and volumes by 1.6% on average. Its competing phases and elements may have used any of our builds. Put on one zero, their energies agreed within 0.13 meV per atom in nine of ten, but about one magnetic run in fifty ended in another state."}, "notes": ["DFT took every step of the relaxation. No distortion of lower symmetry was looked for, except any that an order of spins or orbitals brings, so the crystal may be unstable against one.", "The values with spin–orbit coupling rest on a further run, with no atom moved. All the others leave it out. In our tests on four compounds of Pb, formation energies lay 0.12 eV per atom below measured enthalpies on average without the coupling, and 0.03 below with it.", "The hull is built from a list of measured and predicted phases of these elements, in the same method. Most of those were relaxed by a learned potential and then loosely by DFT, which in a few left the potential's cell as it was.", "In our tests the cohesive energies of 22 transition metals missed by 0.4 eV per atom on average, and a compound carries its elements' errors in proportion.", "Without spin–orbit coupling, which lowers free atoms of Tl, Pb, Bi and Po, the cohesive energy is too high.", "The states at the Fermi level are averaged over about 0.1 eV.", "A label such as Pt1 counts that element's sites, in the structure's order.", "The formation energy is relative to fcc Pt, diamond Ge and rhombohedral Bi.", "Our list of phases has no other structure of this formula, so none was compared."], "caution": "Some of these results are doubtful; see the notes after them.", "values": {"formation_energy_eV_per_atom": -0.255, "energy_above_hull_meV_per_atom": 111, "cohesive_energy_eV_per_atom": 4.4, "band_gap_eV": 0.0, "states_at_fermi_level_per_eV_per_atom": 0.34, "unenhanced_sommerfeld_coefficient_mJ_per_K2_per_mol_of_atoms": 0.8, "density_g_per_cm3": 13.45, "volume_Å3_per_atom": 21.3, "magnetic_order": "none", "formation_energy_with_spin_orbit_eV_per_atom": -0.178, "band_gap_with_spin_orbit_eV": 0.0, "states_at_fermi_level_with_spin_orbit_per_eV_per_atom": 0.39, "dimensions_of_bonding": 3, "is_polar": false, "nearest_neighbours_Å": {"Pt–Ge": 2.49, "Pt–Bi": 2.81}, "neighbours": {"Pt1": "2 Ge at 2.49 Å (105° apart), 5 Bi (2 at 2.81, 1 at 3.05 and 2 at 3.48 Å) and 2 Pt at 2.82 and 3.02 Å", "Pt2": "3 Ge (2 at 2.50 and 1 at 2.51 Å), 3 Bi (1 at 2.81 and 2 at 3.05 Å) and 3 Pt (1 at 3.02 and 2 at 3.04 Å)", "Ge": "5 Pt (2 at 2.49, 2 at 2.50 and 1 at 2.51 Å)", "Bi1": "6 Pt at 3.05 Å", "Bi2": "5 Pt (3 at 2.81 and 2 at 3.48 Å) and 1 Ge at 3.37 Å"}, "shortest_distances_of_other_pairs_Å": {"Bi–Bi": 3.52, "Ge–Ge": 3.94}, "lowest_mixture_of_other_formulas": [{"formula": "PtBi2", "space_group": "Pbca", "share_of_atoms": 0.5, "formation_energy_eV_per_atom": -0.276, "structure_is_from": "the Materials Project"}, {"formula": "PtGe", "space_group": "Pnma", "share_of_atoms": 0.333, "formation_energy_eV_per_atom": -0.471, "structure_is_from": "the Materials Project"}, {"formula": "Pt2Ge", "space_group": "I4/mmm", "share_of_atoms": 0.167, "formation_energy_eV_per_atom": -0.428, "structure_is_by_analogy": true}], "energy_above_that_mixture_meV_per_atom": 111}, "structure": {"cell": {"a": 11.725, "b": 3.944, "c": 8.628, "beta": 106.07}, "sites": [["Pt", "4i", 0.0465, 0, 0.6692], ["Pt", "4i", 0.2942, 0, 0.8952], ["Ge", "4i", 0.3383, 0, 0.1968], ["Bi", "2a", 0, 0, 0], ["Bi", "4i", 0.3688, 0, 0.6124]], "relaxed_in": "r²SCAN", "before_relaxation": {"source": "a calculated one from the Alexandria database", "space_group": "C2/m", "cell": {"a": 11.568, "b": 4.019, "c": 8.646, "beta": 104.31}, "sites": [["Pt", "4i", 0.054, 0, 0.6635], ["Pt", "4i", 0.2947, 0, 0.8964], ["Ge", "4i", 0.3379, 0, 0.1977], ["Bi", "2a", 0, 0, 0], ["Bi", "4i", 0.3718, 0, 0.6072]]}}, "notes_on_the_results": {"notes": ["Started from a learned potential's guess instead, DFT relaxes the crystal into another form, which isn't clearly lower.", "No lower state came from starting with parallel spins."]}, "run_times": {"relaxation_and_ground_state": ["The learned potential PET-MAD, first guess at the structure, which DFT may not use (9 atoms): 17 s on 4 vCPUs (Intel Xeon).", "r²SCAN single point, 4 runs (9 atoms): from 20 s (180 k-points, light settings) to 34 s (60 k-points, spin-polarised) on 4 vCPUs (Intel Xeon), summing to 1.7 min.", "r²SCAN single point, 6 runs (9 atoms): from 5 s (180 k-points, spin-polarised, light settings) to 9 s (540 k-points) on 16 vCPUs (AMD EPYC), summing to 41 s.", "r²SCAN relaxation, 4 runs (9 atoms): from 10 s (108 k-points, 7 steps) to 29 s (540 k-points, 6 steps) on 16 vCPUs, summing to 67 s.", "r²SCAN single point with band energies (9 atoms, 240 k-points, bands at 314 k-points): 18 s on 16 vCPUs (AMD EPYC).", "r²SCAN single point with density of states (9 atoms, 128 k-points, 1,024-point k-mesh for the density of states): 12 s on 16 vCPUs (AMD EPYC).", "r²SCAN+SOC single point with density of states (9 atoms, 128 k-points, 1,024-point k-mesh for the density of states): 43 s on 16 vCPUs (AMD EPYC).", "Together these used 56 vCPU-minutes."]}}